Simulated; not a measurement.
{"fragment": "CH4", "formula": "CH4", "covered_by": "CH*, 8 in the cell, or 7.8 a nm²", "face": "Ir(111)", "about": "Part of a network of reactions for the thermal atomic layer deposition of Ir on itself. The slab was cut from the crystal at rev-vdW-DF2's lattice (a = 3.859 Å), and is 11.1 Å thick, with its lowest 67% of atoms held. In rev-vdW-DF2's tests of this slab with Cl, CO and an adatom, a finer k-mesh than the energies' moved an energy of adsorption by up to 0.02 eV (1.0%), a wider cell (where the site was the same) by 0.05 eV (2.3%), and more held layers by 0.06 eV (2.9%), where the percentages are of those energies' mean size.", "method": "Plane-wave PAW DFT in our DFT code. rev-vdW-DF2 made the structures and vibrations, from starts that learned potentials proposed, and r²SCAN+rVV10, optB88-vdW and RPBE are single points on those structures. optB88-vdW is close kin to rev-vdW-DF2, so their agreement shows little. RPBE has no dispersion, so it binds large fragments too weakly, to the slab and to each other. A star marks what is adsorbed. Energies are electronic, with no zero-point energy unless they say so. PET-MAD ran with D3 dispersion. The slab is Ir96, with its lowest 64 atoms held, in a cell of 1.03 nm² by 30 Å, with a dipole correction. Its k-mesh is 2×2 shifted for structures and 3×3 shifted for energies, which are extrapolated from a Gaussian smearing of 0.2 eV. Each energy had a search for lower electronic states. rev-vdW-DF2's also tested for a magnet, and the other methods have spin only where it found one. In a bond or a structure the slab's atoms are marked (s) and the layer's (l), and z is from the slab's highest atom under the layer alone. Atoms count as bonded within 1.22 times the sum of their covalent radii plus 0.1 Å, and hollows of different stacking aren't told apart. Wavenumbers are with the slab held still, so by the reduced mass the stretch of a bond to one of its atoms is too low, by up to about half where that atom is much the lighter. The layer is held still too, so the stretch of a heavy atom's bond to one of its light atoms can be several times too low. The layer's copies are spectators, and whatever the equation names is added to them. Every structure has that same count, which stay whole on the slab but are arranged anew, and its energy is taken against the layer alone, as its own search arranged it, which needn't be the lowest way. What is added can squeeze the spectators into the rest of a small cell, which can cost more than on a wide face at this coverage. Only a metal atom that is added, bare or in a complex, may bond to spectators, and not if one of its ligands is their like. Any other bond to one counts as another species, and so as another step. Whether such a layer would form, or last at a process's temperature, isn't tested here.", "the_layer_alone_in_rev-vdW-DF2": {"copies_by_their_bonds": {"C to 3 Ir": 8}}, "known_errors": ["Against 9 binding energies of H, O and small molecules on Ru, Rh and Ir, derived from measurements, the mean absolute error was 0.33 eV (29% of the mean size) in rev-vdW-DF2, 0.49 (43%) in r²SCAN+rVV10, 0.33 (29%) in optB88-vdW and 0.29 (25%) in RPBE. In rev-vdW-DF2, all of them were too strong. RPBE's error is mostly that of NH₃ and two alkanes, which it binds too weakly or not at all. In rev-vdW-DF2, 7 differences between them of over 0.2 eV (0.61 on average) were 25% off, and 100% had the right sign. So rev-vdW-DF2 missed our pass mark (0.2 eV and 25%, with differences under 50% off and 85% right in sign). Trends between faces are barely tested. No measured case had a halogen, a precursor or a large ligand, or was on Mo or a compound.", "That check is of clean faces. Among spectators only two values were checked, water's binding among O on Ru and CO's barrier to burning among O on Rh (with 0.44 of a layer, against the measured 0.5), and the mean absolute error was 0.18 eV (20% of the mean size) in rev-vdW-DF2, 0.33 (37%) in r²SCAN+rVV10, 0.18 (21%) in optB88-vdW and 0.27 (30%) in RPBE. These are too few for a pass.", "A lower arrangement may exist. A fragment that is no step's reactant has seldom had such a start.", "Of 161 random states and tops on covered faces, a search twice as long from another seed found one lower by over 0.1 eV for 29 (18%), by 1.12 eV at most, and only a higher one for 25. It found one for 1 of the 2 that had none.", "In 14 random cases with no spin in the narrower cells, VASP's r²SCAN+rVV10 gave the saddles' heights over their two ends within 0.008 eV of this program's on average (1.0% of their mean size), and 0.04 eV at worst."], "search": "The learned potential PET-MAD relaxed 56 starts, and then 32 changes to the lowest. Another learned potential relaxed the lowest again. DFT relaxed 4 of the proposed structures.", "reaction": "CH4(g) → CH4*", "its_energy_eV": {"covered": {"rev-vdW-DF2": -0.17, "r²SCAN+rVV10": -0.19, "optB88-vdW": -0.22, "RPBE": 0.06, "range": "0.28 eV, 175% of their mean size (0.05 eV without RPBE)", "signs": "differ, but only by RPBE's"}, "clean": {"rev-vdW-DF2": -0.14, "r²SCAN+rVV10": -0.19, "optB88-vdW": -0.18, "RPBE": 0.09}}, "rise_from_the_clean_face_eV": {"rev-vdW-DF2": -0.03, "r²SCAN+rVV10": -0.01, "optB88-vdW": -0.04, "RPBE": -0.03, "range": "0.03 eV, of values near zero (0.03 eV without RPBE)", "signs": "too near zero to tell"}, "in_rev-vdW-DF2": {"bonded": "it lies clear of the slab", "bonded_on_the_clean_face": "no bond to the slab", "bonds_to_the_slab_Å": "none, and the nearest contact is 3.27 Å", "own_bonds_Å": {"C1–H2": 1.1, "C1–H3": 1.1, "C1–H4": 1.1, "C1–H5": 1.1}, "bader_charge_e": -0.01, "bader_charges_e": {"C1": -0.01, "H2": -0.01, "H3": -0.01, "H4": -0.01, "H5": 0.02}, "work_function_eV": {"the_layer_alone": 4.19, "with_it": 4.24}, "wavenumbers_cm-1": "19 49 56 80 88 105 1279 1292 1295 1505 1506 2938 3040 3045 3048", "to_the_nearest_spectators_Å": ["H5–H(l) 2.85", "C1–H(l) 3.00", "C1–H(l) 3.11"], "structure_Å": "C1 0.00 0.00 3.89; H2 -0.49 -0.74 4.53; H3 1.00 0.22 4.28; H4 -0.60 0.92 3.87; H5 0.08 -0.39 2.87; H(l) 2.53 -1.73 2.27; H(l) 1.22 2.21 2.26; H(l) -2.63 -0.11 2.22"}, "run_times": ["a search for a fragment's layers with the learned potential PET-MAD (136 atoms): 1,180 s on 16 vCPUs (AMD EPYC).", "anneals by molecular dynamics, and relaxations with a learned potential, and not DFT (112 atoms): 98 s on one shared H100.", "relaxations with a learned potential, and not DFT, 2 runs (112 to 117 atoms): 1 s each on one shared H100.", "rev-vdW-DF2 relaxation of a slab in our DFT code, 8 runs (112 to 117 atoms): 75 to 1,271 s each on 16 vCPUs (AMD EPYC, Intel Xeon).", "rev-vdW-DF2 single point on a slab in our DFT code, with a search for lower electronic states, 4 runs (112 to 117 atoms): 167 to 1,097 s each on 16 vCPUs (AMD EPYC, Intel Xeon).", "a search for a fragment's poses with the learned potential PET-MAD (101 atoms): 83 s on 16 vCPUs (AMD EPYC).", "a search for a fragment's poses among spectators with the learned potential PET-MAD (117 atoms): 487 s on 16 vCPUs (Intel Xeon).", "r²SCAN+rVV10 single point on a slab in our DFT code, with a search for lower electronic states, 2 runs (112 to 117 atoms): 306 to 331 s each on 16 vCPUs (AMD EPYC).", "optB88-vdW single point on a slab in our DFT code, with a search for lower electronic states, 2 runs (112 to 117 atoms): 79 to 115 s each on 16 vCPUs (AMD EPYC, Intel Xeon).", "RPBE single point on a slab in our DFT code, with a search for lower electronic states, 2 runs (112 to 117 atoms): 79 to 83 s each on 16 vCPUs (AMD EPYC).", "rev-vdW-DF2 force constants of an adsorbate by finite differences in our DFT code (117 atoms): 768 s on 16 vCPUs (AMD EPYC)."]}